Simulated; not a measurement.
{"formula": "Ca2CuWO6", "space_group": "P2_1/c", "property": "relaxed structure and formation energy", "method": {"name": "r²SCAN", "program": "dft", "known_error": "On oxides and halides in our tests, it missed measured formation enthalpies by 0.07 eV per atom and volumes by 1% on average. Its competing phases and elements may have used any of our builds. Put on one zero, their energies agreed within 0.13 meV per atom in nine of ten, but about one magnetic run in fifty ended in another state."}, "notes": ["A learned potential took the relaxation's first steps, and DFT finished it. No distortion of lower symmetry was looked for, except any that an order of spins or orbitals brings, so the crystal may be unstable against one.", "The values with spin–orbit coupling rest on a further run, with no atom moved and the spins started along c. All the others leave it out.", "The hull is built from a list of measured and predicted phases of these elements, in the same method. Most of those were relaxed by a learned potential and then loosely by DFT, which in a few left the potential's cell as it was.", "In our tests the cohesive energies of 22 transition metals missed by 0.4 eV per atom on average, and a compound carries its elements' errors in proportion.", "A label such as O1 counts that element's sites, in the structure's order.", "The formation energy is relative to fcc Ca, fcc Cu, bcc W and O₂ molecules.", "Its gap is called direct or indirect in the zone of the magnetic cell, which is twice as large as the crystal's primitive cell and folds its bands.", "r²SCAN can choose the wrong magnetic order, or give one to a crystal that really has none."], "caution": "Some of these results are doubtful; see the notes after them.", "structure": {"cell": {"a": 5.468, "b": 5.699, "c": 9.223, "beta": 126.31}, "sites": [["Ca", "4e", 0.2391, 0.0598, 0.7486], ["Cu", "2a", 0, 0, 0], ["W", "2d", 0.5, 0, 0.5], ["O", "4e", 0.167, 0.1812, 0.4548], ["O", "4e", 0.2721, 0.7181, 0.4499], ["O", "4e", 0.3401, 0.0308, 0.2493]], "relaxed_in": "r²SCAN", "before_relaxation": {"source": "a calculated one from the Alexandria database", "space_group": "P2_1/c", "cell": {"a": 5.53, "b": 5.759, "c": 9.371, "beta": 125.96}, "sites": [["Ca", "4e", 0.2375, 0.0592, 0.7481], ["Cu", "2a", 0, 0, 0], ["W", "2d", 0.5, 0, 0.5], ["O", "4e", 0.1642, 0.1831, 0.4533], ["O", "4e", 0.2681, 0.7167, 0.447], ["O", "4e", 0.3474, 0.0345, 0.2514]]}}, "values": {"formation_energy_eV_per_atom": -2.501, "energy_above_hull_meV_per_atom": 50, "cohesive_energy_eV_per_atom": 5.81, "band_gap_eV": 0.44, "gap_is_direct": false, "least_direct_gap_eV": 0.93, "density_g_per_cm3": 6.07, "volume_Å3_per_atom": 11.58, "magnetic_order": "antiferromagnetic", "kind_of_order_is_decided_in_this_method": true, "net_moment_μB_per_formula_unit": 0.0, "formation_energy_with_spin_orbit_eV_per_atom": -2.496, "band_gap_with_spin_orbit_eV": 0.43, "dimensions_of_bonding": 3, "is_polar": false, "nearest_neighbours_Å": {"W–O": 1.91, "Cu–O": 1.93, "Ca–O": 2.32}, "neighbours": {"Ca": "8 O at 2.32 to 2.62 Å [1 more O at 3.22 Å]", "Cu": "6 O (2 at 1.93, 2 at 2.18 and 2 at 2.19 Å, the nearest two 180° apart) [CuO₆ octahedron, uneven bonds, angles 86 to 94°]", "W": "6 O (4 at 1.91 and 2 at 1.94 Å) [WO₆ octahedron]", "O1": "1 W at 1.91 Å, 1 Cu at 2.18 Å and 3 Ca (1 at 2.32, 1 at 2.59 and 1 at 2.61 Å)", "O2": "1 W at 1.91 Å, 1 Cu at 2.19 Å and 3 Ca (1 at 2.36, 1 at 2.59 and 1 at 2.62 Å)", "O3": "1 Cu at 1.93 Å, 1 W at 1.94 Å (Cu–O–W 148°) and 2 Ca at 2.35 and 2.40 Å"}, "shortest_distances_of_other_pairs_Å": {"Ca–Cu": 3.12, "Ca–W": 3.13, "Cu–W": 3.72, "Ca–Ca": 3.76}, "lowest_mixture_of_other_formulas": [{"formula": "Ca3WO6", "space_group": "R-3", "share_of_atoms": 0.5, "formation_energy_eV_per_atom": -3.067, "structure_is_from": "the Materials Project"}, {"formula": "CaWO4", "space_group": "I4_1/a", "share_of_atoms": 0.3, "formation_energy_eV_per_atom": -2.876, "structure_is_from": "the Materials Project"}, {"formula": "CuO", "space_group": "C2/c", "share_of_atoms": 0.2, "formation_energy_eV_per_atom": -0.771, "structure_is_from": "the Materials Project"}], "energy_above_that_mixture_meV_per_atom": 50}, "notes_on_the_results": {"notes": ["In a separate calculation of its elastic constants at 0 K, a strain lowered the structure's energy, so it came out mechanically unstable. These values are for it undistorted.", "Through its 8 O, Ca shares faces with 1 Cu and 1 W, edges with 4 Ca, 2 Cu and 2 W, and corners with 6 Ca, 1 Cu and 1 W. Through its 6 O, Cu shares faces with 2 Ca, edges with 4 Ca, and corners with 2 Ca and 6 W. Through its 6 O, W shares faces with 2 Ca, edges with 4 Ca, and corners with 2 Ca and 6 Cu.", "The Ca₃WO₆ in the mixture lies 8 meV per atom below a measured form, which is in space group P2_1/c (COD 1563081).", "Another structure of this formula, one from the Materials Project in space group P-1, lies 19 meV per atom above the crystal.", "In rougher runs, whose k-points may differ, another magnetic order lies only 1.3 meV per Cu above the one that is given, and has a gap in r²SCAN that is about 0.4 eV wider.", "Without a U, the gap in r²SCAN of a compound with moments on an open d shell can be several times too narrow."]}, "run_times": {"relaxation_and_ground_state": ["The learned potential PET-MAD, first guess at the structure, which DFT may not use (20 atoms): 10 s on 4 vCPUs (AMD EPYC).", "r²SCAN single point, 2 runs (20 atoms): 16 s (90 k-points, light settings) and 18 s (36 k-points, spin-polarised) on 4 vCPUs (AMD EPYC).", "r²SCAN single point, 19 runs (spin-polarised): from 10 s (20 atoms, 100 k-points, light settings) to 74 s (40 atoms, 96 k-points) on 16 vCPUs (AMD EPYC), summing to 8.2 min.", "r²SCAN relaxation (20 atoms, 90 k-points, spin-polarised, 6 steps): 25 s on 16 vCPUs (AMD EPYC).", "r²SCAN single point with band energies, 4 runs (40 atoms, spin-polarised): from 42 s (32 k-points, bands at 13 k-points) to 3.5 min (96 k-points, bands at 106 k-points) on 16 vCPUs (AMD EPYC), summing to 8.1 min.", "r²SCAN+SOC single point with band energies (40 atoms, 32 k-points, bands at 13 k-points): 7.1 min on 16 vCPUs (AMD EPYC).", "Together these used 6.4 vCPU-hours."]}}